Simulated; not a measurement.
{"formula": "GaPSe3S", "space_group": "P1", "property": "lattice thermal conductivity", "of": {"temperature_K": 600}, "method": {"name": "the phonons' Boltzmann equation with three-phonon, four-phonon and isotope scattering, and wave-like tunnelling between branches, on forces from r²SCAN+rVV10", "program": "The DFT code, phono3py 4.13 and FourPhonon 1.3, with our own scripts for the force constants", "known_error": "In our test of r²SCAN near 300 K on 44 crystals that are bonded in three dimensions, it lay typically 13% above single crystals' measured values and 50% above polycrystals', and one in ten was off by a factor of 2."}, "notes": ["Se and S are ordered here on sites with like surroundings, over which a real sample may mix them at random. The conductivity is the ordered model's. Scattering by disorder is left out, so the disordered alloy's may be several times lower, above all where it mixes unlike masses.", "The conductivity is a mean over directions, for the perfect lattice as it is at 0 K, whether or not that survives to this temperature.", "The force constants were fitted to the forces in 296 randomly displaced supercells, with Born charges found by perturbation theory with r²SCAN.", "The strongest bonds set the cubic forces' share, which says little of a loosely held atom.", "The carriers' medians are weighted by the heat that each mode carries, and that of the free path needn't be the product of the other two. These medians follow whichever modes still carry the heat, so more scattering can raise them.", "Branches are counted from the lowest at each wavevector.", "The phonons' mesh has 2,197 wavevectors, and a listed mode's share of the heat is that of all its equivalent wavevectors together. The modes nearest Γ also stand for the longer waves that the mesh misses, so their shares, and those of the lowest frequencies, depend on the mesh. The four-phonon rates are sampled at random, so the lifetime and share of a mode that is scattered mostly that way can be far off.", "Tunnelling between branches is in the conductivity, and is left out of the shares of the heat and of the medians.", "An element's sites are numbered in the order in which the structure lists them.", "Wavevectors q are in the reciprocal axes of the conventional cell.", "The remaining notes are on the crystal's structure and ground state.", "The gap in r²SCAN+rVV10 is typically 20 to 30% too narrow, by our tests."], "values": {"conductivity_W_per_m_K": 2.1, "conductivity_by_axis_W_per_m_K": {"a": 1.8, "b": 1.8, "c": 2.2}, "principal_conductivities_W_per_m_K": [1.8, 1.8, 2.6], "isotopically_pure_conductivity_W_per_m_K": 2.1, "conductivity_in_100_nm_grains_W_per_m_K": 1.5, "conductivity_by_axis_within_one_100_nm_grain_W_per_m_K": {"a": 1.3, "b": 1.3, "c": 1.6}, "frequency_below_which_heat_is_carried_in_100_nm_grains_cm-1": {"50%": 44, "90%": 99}, "percent_of_heat_by_the_lowest_three_branches_in_100_nm_grains": 82, "lattice_thermal_diffusivity_mm2_per_s": 1.3, "isochoric_heat_capacity_MJ_per_m3_K": 1.62, "heat_carriers": {"median_free_path_nm": 24, "median_speed_km_per_s": 2.1, "median_lifetime_ps": 11, "percent_of_heat_capacity_that_carries_half_the_heat": 1.2}, "frequency_below_which_heat_is_carried_cm-1": {"50%": 38, "90%": 83}, "percent_of_heat_by_frequency_cm-1": {"0 to 20": 17, "20 to 40": 38, "40 to 60": 27, "60 to 80": 8, "80 to 100": 4, "100 to 120": 2, "over 120": 5}, "percent_of_heat_by_branch": {"1": 35, "2": 27, "3": 24, "4": 3, "5": 3, "6": 2, "7 to 18": 7}, "modes_that_carry_the_most_heat": [{"branch": 3, "at": "q = (0, 0, 1/13)", "equivalent_wavevectors": 2, "frequency_cm-1": 19, "speed_km_per_s": 3.3, "lifetime_ps": 66, "percent_of_heat": 1.6}, {"branch": 3, "at": "q = (0, 1/13, 0)", "equivalent_wavevectors": 2, "frequency_cm-1": 21, "speed_km_per_s": 3.9, "lifetime_ps": 32, "percent_of_heat": 1.1}, {"branch": 1, "at": "q = (0, 1/13, 0)", "equivalent_wavevectors": 2, "frequency_cm-1": 9, "speed_km_per_s": 2.3, "lifetime_ps": 93, "percent_of_heat": 1.1}, {"branch": 1, "at": "q = (1/13, 0, 0)", "equivalent_wavevectors": 2, "frequency_cm-1": 10, "speed_km_per_s": 2.6, "lifetime_ps": 67, "percent_of_heat": 1.1}, {"branch": 3, "at": "q = (1/13, 0, 0)", "equivalent_wavevectors": 2, "frequency_cm-1": 21, "speed_km_per_s": 3.9, "lifetime_ps": 30, "percent_of_heat": 1.1}, {"branch": 1, "at": "q = (1/13, 0, −1/13)", "equivalent_wavevectors": 2, "frequency_cm-1": 10, "speed_km_per_s": 2.4, "lifetime_ps": 79, "percent_of_heat": 1.0}, {"branch": 3, "at": "q = (0, 1/13, −1/13)", "equivalent_wavevectors": 2, "frequency_cm-1": 21, "speed_km_per_s": 3.9, "lifetime_ps": 30, "percent_of_heat": 1.0}, {"branch": 3, "at": "q = (1/13, 0, −1/13)", "equivalent_wavevectors": 2, "frequency_cm-1": 22, "speed_km_per_s": 4.1, "lifetime_ps": 25, "percent_of_heat": 1.0}], "heat_capacity_weighted_anharmonic_linewidth_percent_of_frequency": 2.5, "that_linewidth_without_four_phonon_scattering_percent": 1.5, "cubic_forces_at_classical_thermal_displacements_percent_of_harmonic": 23, "four_phonon_percent_of_heat_carrying_phonons_scattering": 17, "tunnelling_percent_of_conductivity": 3}, "structure": {"cell": {"a": 5.661, "b": 5.732, "c": 6.074, "alpha": 118.14, "beta": 116.98, "gamma": 89.82}, "sites": [["Ga", "1a", 0, 0, 0], ["P", "1a", 0.2413, 0.7492, 0.5071], ["Se", "1a", 0.3675, 0.405, 0.2536], ["Se", "1a", 0.5888, 0.1162, 0.7542], ["Se", "1a", 0.8767, 0.8496, 0.2528], ["S", "1a", 0.1428, 0.6465, 0.7424]], "relaxed_in": "r²SCAN+rVV10", "starting_structure": "a calculated one from the Open Quantum Materials Database"}, "ground_state": {"method": "r²SCAN+rVV10", "program": "dft", "energy_above_hull_meV_per_atom": 0, "magnetic_order": "none"}, "notes_on_the_results": {"notes": ["The direction of the lowest principal value lies 8° from b.", "The conductivity would be 25% higher without four-phonon scattering, and unchanged in the relaxation-time approximation.", "Our own correction for the longest sound waves, which phono3py's mesh samples poorly, gives 9% of the conductivity.", "The grains' walls are taken to scatter every phonon. The conductivity in grains includes 0.07 W/(m K) of tunnelling, which was calculated again with the walls' scattering added to the modes' widths. The values by axis within one grain include tunnelling.", "Tunnelling isn't calculated again for the mean values without four-phonon scattering and with one isotope of each element, but is held at 0.07 W/(m K).", "By the fitted force constants, the lowest optical mode at Γ is 64 cm⁻¹, with 87% of its kinetic energy on Se (39% on Se1 and 38% on Se3); and the lowest mode of the waves that double the cell, at q = (0, 1/2, 1/2), is 38 cm⁻¹, with 60% of its kinetic energy on Se (31% on Se1 and 25% on Se2), 22% on Ga and 10% on S. Under 40 cm⁻¹ the fit can be off by tens of cm⁻¹, and can hide a weak instability. A mode can be low because its atoms are heavy, so these shares needn't show which atom is held most loosely.", "A separate calculation of its harmonic spectrum, by frozen waves, found no imaginary mode at its own wavevectors."]}, "run_times": {"this_property": ["Drawing of randomly displaced supercells: 2 s on 4 vCPUs (AMD EPYC).", "r²SCAN+rVV10 single point, 92 runs: from 6 s (30 atoms, 9 k-points) to 14 s (30 atoms, 16 k-points) on 16 vCPUs (AMD EPYC), summing to 15 min.", "r²SCAN+rVV10 single point, 208 runs: from 5 s (18 atoms, 12 k-points) to 25 s (30 atoms, 2×2×2 k-mesh) on 4 vCPUs (AMD EPYC), summing to 47 min.", "r²SCAN DFPT permittivity and Born charges with their ground state (6 atoms, 5×5×5 k-mesh, further k-points of its own for the field's response): 28 s on 16 vCPUs (AMD EPYC).", "phono3py and FourPhonon, phonon Boltzmann transport with three-phonon scattering and randomly sampled four-phonon processes, after a fit of force constants to given forces (6 atoms, 2,197 three-phonon q-points): 9.2 min on 16 vCPUs (AMD EPYC).", "Together these used 9.8 vCPU-hours."]}}